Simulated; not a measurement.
{"formula": "La2ZnSe", "space_group": "Cmcm", "property": "relaxed structure and formation energy", "method": {"name": "r²SCAN+rVV10", "program": "dft", "known_error": "On compounds with a large volume per atom in our tests, it missed measured formation enthalpies by 0.06 eV per atom and volumes by 1.7% on average. Its competing phases and elements may have used any of our builds. Put on one zero, their energies agreed within 0.13 meV per atom in nine of ten, but about one magnetic run in fifty ended in another state."}, "notes": ["A learned potential took the relaxation's first steps, and DFT finished it. No distortion of lower symmetry was looked for, except any that an order of spins or orbitals brings, so the crystal may be unstable against one.", "The hull is built from a list of measured and predicted phases of these elements, in the same method. Most of those were relaxed by a learned potential and then loosely by DFT, which in a few left the potential's cell as it was.", "The states at the Fermi level are averaged over about 0.1 eV.", "A label such as La1 counts that element's sites, in the structure's order.", "The formation energy is relative to double hcp La, hcp Zn and trigonal Se.", "Our list of phases has no other structure of this formula, so none was compared.", "r²SCAN+rVV10 can give a metal moments that are too large, or that the real one lacks, and can choose the wrong order."], "values": {"formation_energy_eV_per_atom": -1.249, "energy_above_hull_meV_per_atom": 47, "cohesive_energy_eV_per_atom": 4.46, "band_gap_eV": 0.0, "states_at_fermi_level_per_eV_per_atom": 0.57, "unenhanced_sommerfeld_coefficient_mJ_per_K2_per_mol_of_atoms": 1.34, "density_g_per_cm3": 6.2, "volume_Å3_per_atom": 28.24, "magnetic_order": "antiferromagnetic", "kind_of_order_is_decided_in_this_method": true, "net_moment_μB_per_formula_unit": 0.0, "dimensions_of_bonding": 3, "is_polar": false, "nearest_neighbours_Å": {"Zn–Zn": 2.79, "La–Se": 3.02}, "neighbours": {"La1": "1 Se at 3.03 Å, 6 Zn (4 at 3.15 and 2 at 3.27 Å) and 2 La at 4.00 Å", "La2": "5 Se (1 at 3.02 and 4 at 3.05 Å) and 1 Zn at 3.65 Å [LaSe₅ square pyramid]", "Zn": "2 Zn at 2.79 Å (105° apart) and 7 La (4 at 3.15, 2 at 3.27 and 1 at 3.65 Å)", "Se": "6 La (1 at 3.02, 1 at 3.03 and 4 at 3.05 Å) [SeLa₆ octahedron, angles 86 to 94°]"}, "lowest_mixture_of_other_formulas": [{"formula": "LaSe", "space_group": "Fm-3m", "share_of_atoms": 0.5, "formation_energy_eV_per_atom": -2.274, "structure_is_from": "the Materials Project"}, {"formula": "LaZn", "space_group": "Pm-3m", "share_of_atoms": 0.5, "formation_energy_eV_per_atom": -0.319, "structure_is_from": "the Materials Project"}], "energy_above_that_mixture_meV_per_atom": 47}, "structure": {"cell": {"a": 4.184, "b": 24.428, "c": 4.422}, "sites": [["La", "4c", 0, 0.0682, 0.25], ["La", "4c", 0, 0.3159, 0.25], ["Zn", "4c", 0, 0.4651, 0.25], ["Se", "4c", 0, 0.1923, 0.25]], "relaxed_in": "r²SCAN+rVV10", "before_relaxation": {"source": "a calculated one from the Alexandria database", "space_group": "Cmcm", "cell": {"a": 4.188, "b": 24.639, "c": 4.44}, "sites": [["La", "4c", 0, 0.0695, 0.25], ["La", "4c", 0, 0.3143, 0.25], ["Zn", "4c", 0, 0.4636, 0.25], ["Se", "4c", 0, 0.1919, 0.25]]}}, "notes_on_the_results": {"notes": ["Through its 1 Se, La1 shares corners with 5 La (La–Se–La 86 to 180°). Through its 5 Se, La2 shares edges with 8 La, and corners with 9 La (La–Se–La 86 to 180°). That count leaves out Zn."]}, "run_times": {"relaxation_and_ground_state": ["The learned potential PET-MAD, first guess at the structure, which DFT may not use (8 atoms): 15 s on 4 vCPUs (Intel Xeon).", "r²SCAN+rVV10 single point, 4 runs (8 atoms): from 17 s (160 k-points, light settings) to 84 s (160 k-points, spin-polarised, light settings) on 4 vCPUs (AMD EPYC), summing to 2.7 min.", "r²SCAN+rVV10 single point, 11 runs (spin-polarised): from 13 s (16 atoms, 80 k-points, light settings) to 61 s (32 atoms, 40 k-points, light settings) on 16 vCPUs (AMD EPYC), summing to 6.0 min.", "r²SCAN+rVV10 relaxation, 2 runs (spin-polarised): 34 s (8 atoms, 243 k-points, 4 steps) and 71 s (16 atoms, 240 k-points, 5 steps) on 16 vCPUs (AMD EPYC).", "r²SCAN+rVV10 single point with band energies (16 atoms, 240 k-points, bands at 116 k-points, spin-polarised): 90 s on 16 vCPUs (AMD EPYC).", "Together these used 2.6 vCPU-hours."]}}